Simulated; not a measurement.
{"formula": "Sm2(CN2)3", "space_group": "C2/m", "property": "dielectric response", "method": {"name": "r²SCAN perturbation theory, at 0 K", "program": "our DFT code", "known_error": "In our tests against measurements, in r²SCAN, electronic permittivities of main-group and closed-shell compounds were typically 4% too high (65 crystals), and static ones under 20 were 4% off (85, mostly measured at room temperature), but no tested crystal had 4f in the core without being an oxide."}, "notes": ["The indices and the reflectance, at normal incidence, hold well below the gap and above the vibrations, and the polarisability is by Clausius and Mossotti's relation. A single permittivity is a mean over directions, and the single index and the reflectance follow from the mean electronic permittivity. The principal indices are listed lowest first, and the birefringence is their spread.", "Tensors have x along a and y in the plane of a and b, and a Born tensor is that of the atom at its site's listed position, with a row for each direction of the field. An element's sites are numbered in the structure's order.", "The listed frequencies are harmonic, at Γ and transverse, with each degenerate set given once. Stability away from Γ wasn't calculated.", "The remaining notes are on the crystal's structure and ground state.", "Sm is calculated as trivalent, with its 4f electrons held in the core, so their moment and levels are left out. Its PAW file is pslibrary's, regenerated with an added f projector that was set by agreement with VASP.", "Sm's empty 4f level may really lie below the conduction band, and narrow the gap.", "The gap in r²SCAN is usually too narrow, unless a real 4f level lies inside it."], "caution": "The crystal's structure or ground state is in some doubt; see the notes after the results.", "structure": {"cell": {"a": 14.609, "b": 3.891, "c": 5.284, "beta": 96.07}, "sites": [["Sm", "4i", 0.1345, 0, 0.5722], ["C", "2a", 0, 0, 0], ["C", "4i", 0.3281, 0, 0.9048], ["N", "4i", 0.0114, 0, 0.2327], ["N", "4i", 0.3104, 0, 0.67], ["N", "4i", 0.3426, 0, 0.1345]], "relaxed_in": "r²SCAN", "starting_structure": "a calculated one from the Materials Project"}, "values": {"static_permittivity": 10.7, "electronic_permittivity": 4.25, "ionic_permittivity": 6.4, "refractive_index": 2.06, "principal_refractive_indices": [1.79, 1.849, 2.477], "birefringence": 0.687, "reflectance_below_the_gap": 0.12, "electronic_polarisability_Å3_per_formula_unit": 18.5, "static_permittivity_tensor": [[8.12, 0, 0.12], [0, 7.94, 0], [0.12, 0, 15.9]], "electronic_permittivity_tensor": [[3.43, 0, 0.17], [0, 3.2, 0], [0.17, 0, 6.12]], "born_charges_e": [{"site": "Sm", "mean": 4.26, "tensor": [[3.87, 0, 0.21], [0, 3.7, 0], [0.1, 0, 5.22]]}, {"site": "C1", "mean": 1.84, "tensor": [[-0.07, 0, -0.11], [0, 0.28, 0], [0.12, 0, 5.32]]}, {"site": "C2", "mean": 1.7, "tensor": [[0.25, 0, 0.41], [0, -0.07, 0], [0.42, 0, 4.92]]}, {"site": "N1", "mean": -2.38, "tensor": [[-1.77, 0, -0.13], [0, -0.73, 0], [-0.27, 0, -4.62]]}, {"site": "N2", "mean": -2.4, "tensor": [[-1.56, 0, -0.18], [0, -1.53, 0], [-0.16, 0, -4.11]]}, {"site": "N3", "mean": -2.11, "tensor": [[-0.75, 0, -0.26], [0, -1.5, 0], [-0.15, 0, -4.07]]}], "infrared_active_frequencies_cm-1": [160, 179, 209, 241, 256, 297, 321, 370, 625, 637, 674, 711, 1323, 2034, 2086], "permittivity_that_each_adds": [0.49, 0.89, 0.61, 1.02, 2.44, 0.41, 0.0, 0.05, 0.02, 0.07, 0.05, 0.02, 0.01, 0.01, 0.32], "other_optical_frequencies_cm-1": [84, 93, 174, 175, 215, 241, 275, 294, 325, 351, 658, 682, 1331, 1352, 2059], "highest_polar_longitudinal_frequency_cm-1": 2249}, "measured": ["Measured: highest zone-centre phonon 2023 cm⁻¹ (infrared)."], "ground_state": {"method": "r²SCAN", "program": "our DFT code", "energy_above_hull_meV_per_atom": 0, "magnetic_order_without_4f_moments": "none"}, "notes_on_the_results": {"notes": ["Of the 6.40 that the ions add to the mean permittivity, 2.44 comes from the vibration at 256 cm⁻¹ (kinetic energy 56% N, 25% Sm and 19% C), 1.02 from that at 241 cm⁻¹ (54% N, 30% C and 16% Sm) and 0.89 from that at 179 cm⁻¹ (63% N, 24% C and 13% Sm). The lowest vibration that adds 0.1 or more is at 160 cm⁻¹ (60% N, 28% C and 12% Sm), and adds 0.49. The polar vibrations' mean frequency, weighted by what each adds and taken over inverse squares, is 230 cm⁻¹.", "The lowest optical vibration's kinetic energy is 91% Sm, and the highest one's 72% C and 28% N.", "The structure's symmetry forbids piezoelectricity.", "The remaining notes are on the crystal's structure and ground state.", "Learned potentials relaxed some other structures of this formula and put them higher, and DFT didn't calculate them, so one may still be lower."]}, "run_times": {"this_property": ["Our DFT code, r²SCAN DFPT Γ-point phonons, permittivity and Born charges with their ground state (11 atoms, 135 k-points, 240-point k-mesh for the field's response in a reduced basis, 1,280-point k-mesh for the sum of the electric susceptibility): 32 min on 4 vCPUs (Intel Xeon Platinum 8259CL)."]}}